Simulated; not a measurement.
{"formula": "ScCoRh2B", "space_group": "P4/mmm", "property": "magnetocrystalline anisotropy and orbital moments", "method": {"name": "r²SCAN with spin–orbit coupling, in the projected form, by second variation, summed by tetrahedra", "program": "dft", "known_error": "On 20 ferromagnetic metals in our tests, given their measured structures and orders, it had the measured easy direction for 16 and the anisotropy constant within a factor of two for 10, but another order can reverse its sign. r²SCAN has no unique form for spins that can tilt. On 60 random magnets with small cells, in the DFT code but with smearing, older PAW data and coarser k-meshes, the spin–orbit part in its multicollinear form, which we trust less, differed from the projected form's by a median of 21%, and had the other sign for 6. In the projected form, second variation came within 10% of self-consistent runs for 56 of the 58 of those that had both."}, "notes": ["The anisotropy is for 0 K, and includes the dipolar energy. We haven't tested the orbital moments against measurements.", "The remaining notes are on the crystal's structure and ground state.", "r²SCAN puts the magnetic metals Cr, Fe and Co too low in energy beside many of their compounds, so one that has been made can seem unstable, most of all where that element is among its competing phases.", "r²SCAN can give a metal moments that are too large, or that the real one lacks, and can choose the wrong order."], "values": {"anisotropy_constant_MJ_per_m3": 0.43, "anisotropy_energy_meV_per_magnetic_atom": 0.17, "easy_axis": "c", "direction_is_clear_of_the_k_point_error": true, "spin_magnetisation_T": 0.18, "orbital_moments_μB": {"spins along c": {"Sc": -0.004, "Co": 0.072, "Rh": 0.002}, "spins along a": {"Sc": -0.002, "Co": 0.025, "Rh": 0.002}}}, "structure": {"cell": {"a": 4.09, "c": 3.891}, "sites": [["Sc", "1a", 0, 0, 0], ["Co", "1c", 0.5, 0.5, 0], ["Rh", "2e", 0, 0.5, 0.5], ["B", "1d", 0.5, 0.5, 0.5]], "relaxed_in": "r²SCAN", "starting_structure": "a calculated one from the Alexandria database"}, "ground_state": {"method": "r²SCAN", "program": "dft", "energy_above_hull_meV_per_atom": 51, "magnetic_order": "ferromagnetic"}, "notes_on_the_results": {"notes": ["Spin–orbit coupling is added to the collinear state by second variation. In r²SCAN the spin moments within atomic spheres are Sc −0.12, Co 1.18, Rh 0.09, B −0.05 μB.", "The easy axis is c. Spins at right angles to it, along a, cost 0.175 meV per magnetic atom more, so K = 0.43 MJ/m³, to within about 0.01 from the k-points and how they are summed.", "In meV per magnetic atom, the energy along a less that along c is made of +0.172 from spin–orbit coupling in second variation with smearing, +0.002 from removing the smearing and +0.001 from the dipolar fields between the atoms (without a sample's shape). Half the change in each element's spin–orbit energy is Sc −0.005, Co +0.070, Rh +0.102, B +0.000. That splits what two elements cause together equally between them, and would add up to the first part if second order were exact.", "Orbital moments are means over a site's atoms, projected on orthogonalised (Löwdin) atomic orbitals, in second variation, and positive where parallel to the atom's spin.", "The anisotropy field 2|K|/M would be 5.9 T and the hardness 4.03, but no field, magnetic hardness or energy product is given as a value where μ₀M is under 0.2 T.", "The dipolar part is summed over the spin density of the run without spin–orbit coupling. It leaves out each atom's field on itself, taking an atom to be all the points that lie nearest to it. With touching spheres as the atoms, it would be −0.001 meV per magnetic atom, in place of +0.001.", "In its projected form, r²SCAN sees the spin density only along the direction that is being tested, so a tilt of the spins away from that direction has no exchange field.", "The finest k-mesh has 5,488 points. The directions' energies are summed on it by tetrahedra, which have no smearing but converge more slowly with the k-mesh. The density, the spin and orbital moments and the elements' shares have a Gaussian smearing of 0.1 eV. The PAW data and the cutoff, of 561 eV, are the defaults of the DFT code."]}, "run_times": {"this_property": ["r²SCAN single point (5 atoms, 686 k-points, spin-polarised): 11 s on 4 vCPUs (Intel Xeon).", "NumPy and SciPy, dipolar sum over the spin density: 2 s on 4 vCPUs (Intel Xeon).", "r²SCAN single point with force-theorem magnetic anisotropy, continued from the converged state (5 atoms, 686 k-points, 5,488-point k-mesh for the non-self-consistent bands, spin-polarised): 92 s on 4 vCPUs (Intel Xeon).", "Together these used 7.0 vCPU-minutes."]}}